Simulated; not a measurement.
{"property": "capture of carriers at a defect's level", "host": "monoclinic HfO₂", "formula": "HfO2", "space_group": "P2_1/c", "defect": "S on a site of O next to Si on a site of Hf", "symbol": "S_O–Si_Hf", "level": "(+2/+1)", "lies_on": "site 1 of O's 2 kinds (4 Hf at a mean 2.20 Å in the crystal)", "method": "Every value is calculated by DFT, and not measured, in our plane-wave PAW DFT code. Each is under its method's name: the screened hybrid HSE06; DD-r²SCAN, which is r²SCAN with a share of 1/ε∞ = 0.22 of unscreened exact exchange; the middle-range hybrid HISS; or plain r²SCAN, whose gap is too narrow. The cell has 144 sites, on r²SCAN's lattice, with one mean-value k-point and smooth cutoffs centred on 510 eV (HSE06 and HISS) and 540 eV (DD-r²SCAN and r²SCAN). Each charge's start came from a search of many sites, shapes and spins in r²SCAN and HSE06, on an earlier build. HSE06 relaxed those starts. To find two states that a downhill path joins, one charge's structure is then given the other charge and relaxed. Each method relaxed both states at those spins, and followed each along the line through the minima, with closed shells kept unpolarised. Lower electronic states were searched for at both minima's structures, and not at the other points. The points take a looser SCF tolerance than the default, which moved a test's energy by under 0.2 meV. Where the carrier leaves its orbital on the defect, the difference of the two curves is extended as a straight line. Levels have Kumagai and Oba's correction (Phys. Rev. B 89, 195205), and count from that method's own band edges. The ions beyond the cell are added, as a second vibration that a point charge displaces, to the relaxation energies, Huang–Rhys factors, light, barriers and cross-sections. Cross-sections follow Alkauskas, Yan and Van de Walle (Phys. Rev. B 90, 075202), on each method's anharmonic curves. All take HSE06's electron–phonon coupling with the bands within 26 meV of the edge, uncorrected for the cell's charge, and a point charge's Sommerfeld factor at HSE06's harmonic mean mass. That analysis is by our own code. There is no spin–orbit coupling, dispersion term, vibrational entropy or narrowing of the gap by vibrations.", "lab_check": {"result": "This kind missed most of the marks that were set before it was compared with measurements. Only its levels passed. The figures are HSE06's, mostly for Si, Ge and GaN, and no gate oxide or silicon nitride was checked.", "levels": "Passed in HSE06 and DD-r²SCAN, and missed in the other two. 55 of 57 were found, and missed by 0.13 eV on average (10% of the gap), and by up to 0.67. DD-r²SCAN's missed by 0.13, HISS's by 0.18 and r²SCAN's by 0.28. Differences within a host missed by 0.14 eV, which is 90% of their mean size, though those over 0.2 eV had the right sign in 93% of pairs. The only three in oxides (Ga₂O₃ and ZnO) were all about 0.4 eV too shallow (34 to 71% of their depth). HSE06's gaps of GaN and AlN are 8% too narrow, and the other hybrids' 5 to 16% too wide. Oxides' gaps may be further off.", "relaxation_energies": "Missed. 20 were too large by 0.17 eV on average (53% of the measured mean), as an offset and not a factor, and the other hybrids' were larger still. In GaN about 0.07 eV of that comes from how the measured ones are defined. Changes within a host were good to 28%, and those over 0.1 eV had the right sign in 96% of pairs. Ten phonon energies were 37% too low, largely as they leave out the ions beyond the cell.", "light": "Missed. All 16 energies were too low, by 0.45 eV on average (17%; DD-r²SCAN's missed by 12% and HISS's by 11%) and by up to 1.3 in ZnO, though changes over 0.2 eV within a host all had the right sign. Ten widths in GaN were within 11% on average, but their order was unreliable.", "cross_sections": "Missed badly. 30 of 44 got a value. The 16 that release under three times their relaxation energy were off by a median factor of 10, and by up to 10⁵. The other 14 were off by a median factor of about 6,000, and by up to 10¹⁰ or more, nearly all too low, as were all 7 at attractive centres.", "barriers": "Missed. The cross-sections' own had a value for only 11, which missed by 0.02 eV on average, or as much as their size. Of the 16 classical barriers on the curves, 8 were under 0.1 eV, and the rest were 0.12 to 2.3 eV. So a high barrier or a small cross-section here doesn't show that the real capture is slow."}, "known_error": "A random sample, of 69 levels of 25 defects, was repeated in HSE06 in a cell about twice as large, at one k-point. In gaps over 2 eV the levels moved by 0.3% of the gap on average, the relaxation energies by 1.5% of their mean and the barriers by 5% of theirs. In narrower gaps those were 1.3%, 7% and 27%, the last mostly in a few cases. Cross-sections typically moved under twofold, but at worst by over 10⁵ (in Ge). By the later, fuller set of those repeats, about one in nine distances between the minima, and one in seven Huang–Rhys factors, moved by 10% or more. Searching 26 crossings in all coordinates changed their barriers by about 20% of their mean, and lowered 5 by over 0.1 eV. In a small cell, VASP's HSE06 repeated 172 sums of the two relaxation energies to 0.3% of their mean in the wider gaps, and to 0.5% in the narrower. In one more it ended in another electronic state, and was 55% higher. A barrier that rests on an extended curve is rough. Searching 61 defects again, with three times the random moves, found a lower state at 7 of their 183 stable charges (4%).", "definitions": "Q is the mass-weighted distance along the straight line from the higher charge's minimum (x = 0) to the lower's (x = 1). A charge's relaxation energy is its energy at the other's structure above its own minimum. Its phonon energy is from the cell's curvature along Q about that minimum, and its Huang–Rhys factor counts the phonons in its relaxation. A barrier on the curves is the least classical energy at which the two states meet, with the carrier at its band's edge. Tunnelling or a crossing off the line can make a real activation energy far lower, and a repulsive centre's field adds to it. Marcus's is (released − λ)²/4λ, for the mean relaxation energy λ, where the two are within twofold. A capture is inverted if it releases more than the final charge's relaxation energy. Light's energies are vertical ones, between the level and that band's edge. They're given where they lie in the gap and both charges keep the carrier on the defect, and don't show that it glows. A width is at half height, for a Gaussian. It takes one vibration along the line for all those in the cell, and so is narrower than they would give wherever soft and stiff ones both take part. A cross-section is for direct capture by many phonons alone, into one final structure, and is the coefficient over √(3kT/m), with the density-of-states mass. It leaves out capture through excited or hydrogen-like states, other vibrations, Auger capture and light, so a real one can be far larger. The carrier is taken to be in its band, though many oxides trap holes by themselves. A host's atom between the sites, with an empty site beside it, has sometimes just swung aside by about 1 Å, with its bonds whole. A small v is a vacancy.", "notes_with_values_in_HSE06_unless_they_name_another_method": ["In this host HSE06 traps a hole with no defect, about 0.11 eV from its band's edge. So a defect binds one only by as much as its level is deeper than that.", "Some of these results are doubtful; see the notes after them."], "band_gap_eV": {"HSE06": 5.72, "DD-r²SCAN": 6.58, "HISS": 6.58, "r²SCAN": 4.59}, "level_above_valence_band_eV": {"HSE06": 2.13, "DD-r²SCAN": 2.47, "HISS": 2.74, "r²SCAN": 1.19}, "distance_between_the_minima_u½Å": {"HSE06": 4.09, "DD-r²SCAN": 4.08, "HISS": 4.09, "r²SCAN": 4.25}, "longest_move_of_an_atom_Å": {"HSE06": 0.37, "DD-r²SCAN": 0.37, "HISS": 0.37, "r²SCAN": 0.38}, "part_of_each_relaxation_energy_from_ions_beyond_the_cell_eV": 0.28, "states": [{"charge": 2, "net_spin_μB": 0, "structure_in_HSE06": "One S lies 0.88 Å from a 4-fold site of O, with 1 O at 1.69 Å, 1 Si at 2.14 Å and 3 Hf at 2.61 to 3.07 Å. One Si lies 0.75 Å from a 7-fold site of Hf, with 4 O at 1.65 to 1.85 Å and 1 S at 2.14 Å. Those two atoms are 2.14 Å apart.", "relaxation_energy_eV": {"HSE06": 2.29, "DD-r²SCAN": 2.37, "HISS": 2.65, "r²SCAN": 1.75}, "phonon_energy_meV": {"HSE06": 51, "DD-r²SCAN": 52, "HISS": 54, "r²SCAN": 48}, "Huang_Rhys_factor": {"HSE06": 42.0, "DD-r²SCAN": 43.0, "HISS": 47.0, "r²SCAN": 34.0}}, {"charge": 1, "net_spin_μB": 1, "structure_in_HSE06": "One S lies 0.61 Å from a 4-fold site of O, with 1 Si at 2.18 Å, 8 O at 2.35 to 3.04 Å and 3 Hf at 2.56 to 2.76 Å. One Si lies 0.66 Å from a 7-fold site of Hf, with 4 O at 1.66 to 1.82 Å and 1 S at 2.18 Å. Those two atoms are 2.18 Å apart. Only an atom's twelve nearest neighbours are counted, and others may be as near as the last.", "relaxation_energy_eV": {"HSE06": 2.47, "DD-r²SCAN": 2.58, "HISS": 2.64, "r²SCAN": 2.42}, "phonon_energy_meV": {"HSE06": 30, "DD-r²SCAN": 31, "HISS": 32, "r²SCAN": 28}, "Huang_Rhys_factor": {"HSE06": 75.0, "DD-r²SCAN": 77.0, "HISS": 78.0, "r²SCAN": 79.0}}], "electron_capture": {"reaction": "S_O–Si_Hf(+2) + e⁻ → S_O–Si_Hf(+1)", "centre": "attractive", "energy_released_eV": {"HSE06": 3.59, "DD-r²SCAN": 4.11, "HISS": 3.84, "r²SCAN": 3.4}, "barrier_rests_on_an_extended_curve_in": "r²SCAN", "Marcus's_barrier_eV": {"HSE06": 0.15, "DD-r²SCAN": 0.27, "HISS": 0.13, "r²SCAN": 0.21}, "emitted_light_eV": {"HSE06": 1.12, "DD-r²SCAN": 1.53, "HISS": 1.19, "r²SCAN": 0.98}, "its_width_at_0_K_eV": {"HSE06": 0.63, "DD-r²SCAN": 0.65, "HISS": 0.65, "r²SCAN": 0.62}, "absorbed_light_that_frees_the_carrier_eV": {"DD-r²SCAN": 6.48, "HISS": 6.49}, "doubts_on_the_cross_section": "With the coupling at S_O–Si_Hf(+2) instead, HSE06 gives 7.2e-18 cm². An attractive centre often captures much faster through its hydrogen-like states.", "direct_multiphonon_cross_section_at_300_K_cm²": {"HSE06": 2.8e-16, "DD-r²SCAN": 2.2e-18, "HISS": 1.6e-16, "r²SCAN": 2.3e-15}, "its_range_among_the_hybrids_in_decades": 2.1, "in_HSE06": {"coupling_eV_per_u½Å": 0.017, "coupling_taken_at": "S_O–Si_Hf(+1)", "Sommerfeld_factor_at_300_K": 21.0, "coefficient_at_300_K_cm³_per_s": 2.6e-09, "cross_section_cm²": {"150 K": 2.8e-16, "450 K": 4.3e-16}, "its_activation_energy_near_300_K_eV": 0.02}}, "hole_capture": {"reaction": "S_O–Si_Hf(+1) + h⁺ → S_O–Si_Hf(+2)", "centre": "repulsive", "energy_released_eV": {"HSE06": 2.13, "DD-r²SCAN": 2.47, "HISS": 2.74, "r²SCAN": 1.19}, "barrier_on_the_curves_eV": {"HSE06": 0.01, "DD-r²SCAN": 0.0, "HISS": 0.0}, "Marcus's_barrier_eV": {"HSE06": 0.01, "DD-r²SCAN": 0.0, "HISS": 0.0, "r²SCAN": 0.1}, "emitted_light_eV": {"DD-r²SCAN": 0.1, "HISS": 0.09}, "absorbed_light_that_frees_the_carrier_eV": {"HSE06": 4.6, "DD-r²SCAN": 5.05, "HISS": 5.38, "r²SCAN": 3.61}, "direct_multiphonon_cross_section_at_300_K_cm²": {"HSE06": 1.8e-18, "DD-r²SCAN": 2.1e-18, "HISS": 1.9e-18, "r²SCAN": 4.4e-20}, "its_range_among_the_hybrids_in_decades": 0.1, "in_HSE06": {"coupling_eV_per_u½Å": 0.005, "coupling_taken_at": "S_O–Si_Hf(+2)", "Sommerfeld_factor_at_300_K": 0.0014, "coefficient_at_300_K_cm³_per_s": 1.2e-11, "cross_section_cm²": {"150 K": 2.9e-19, "450 K": 3.8e-18}, "its_activation_energy_near_300_K_eV": 0.06}}, "agreement_between_methods": {"the_level_lies": {"in the gap's lower half": "HSE06, DD-r²SCAN, HISS and r²SCAN"}, "the_lower_barrier_on_the_curves_is": {"the hole's": "HSE06, DD-r²SCAN, HISS and r²SCAN"}, "the_electron's_capture_is": {"inverted": "HSE06, DD-r²SCAN, HISS and r²SCAN"}, "the_hole's_capture_is": {"not inverted": "HSE06 and r²SCAN", "inverted": "DD-r²SCAN and HISS"}, "range_of_λ_among_the_hybrids_as_percent_of_its_mean": 11}, "atoms_in_HSE06": {"orbital_that_takes_the_carrier": "By Löwdin's projections at x = 0.5 and one k-point, which can make like atoms differ, it has 45% on S1 (mostly p) and 29% on O3 (mostly p), and 1% on the half of the atoms that is furthest from the defect.", "bonds_and_near_distances_that_change_most_Å_from_+2_to_+1": ["O3–S1 1.686 → 2.352", "Hf3–S1 3.067 → 2.757", "Hf5–O3 2.468 → 2.191", "Hf4–S1 3.315 → 3.525", "Hf4–O3 2.330 → 2.137", "Hf2–S1 2.754 → 2.612"], "columns": "atom | place at x = 0, in Å from the defect's middle | move to x = 1, in Å | moments at x = 0 and 1, in μB | Bader charges likewise", "nearest_atoms": ["S1 | -0.52 -0.51 -0.79 | 0.10 -0.31 -0.02 | 0.00 0.43 | -0.21 -0.91", "Si1 | 0.52 0.51 0.79 | -0.05 -0.05 -0.07 | 0.00 0.01 | 3.25 3.24", "O1 | 0.93 0.88 2.34 | -0.02 -0.03 -0.06 | 0.00 0.00 | -1.52 -1.51", "O2 | 1.13 1.66 -0.23 | -0.01 -0.03 -0.03 | 0.00 0.00 | -1.53 -1.54", "O3 | -1.19 0.92 -1.40 | -0.08 0.34 -0.10 | 0.00 0.34 | -1.26 -1.18", "O4 | 1.67 -0.77 0.74 | 0.03 -0.01 -0.02 | 0.00 0.01 | -1.51 -1.50", "O5 | -1.13 1.22 1.23 | -0.02 -0.06 -0.04 | 0.00 0.00 | -1.50 -1.51", "Hf1 | -1.92 -0.34 -2.99 | 0.05 0.09 0.14 | 0.00 0.04 | 2.71 2.71", "Hf2 | -2.26 -2.48 0.01 | 0.01 0.00 0.01 | 0.00 0.02 | 2.74 2.73", "O6 | -1.17 -1.58 1.67 | -0.02 -0.01 0.03 | 0.00 0.01 | -1.36 -1.36", "Hf3 | 0.53 -2.94 -2.33 | -0.02 0.01 0.01 | 0.00 0.03 | 2.73 2.72", "Hf4 | 0.49 2.29 -2.26 | -0.04 -0.02 -0.01 | 0.00 0.01 | 2.79 2.79", "Hf5 | -2.20 2.70 -0.03 | 0.04 -0.03 -0.05 | 0.00 0.01 | 2.77 2.78"]}, "curves_in_HSE06": {"columns": "x | Q in u½Å | the cell's energy in eV above its own minimum, of S_O–Si_Hf(+2) | of S_O–Si_Hf(+1). Brackets mark a point that the curve leaves out, as one charge's electrons are changing their state there or before it, and a dash one that wasn't obtained.", "points": ["-0.53 | -2.17 | 2.665 | –", "-0.42 | -1.72 | 1.452 | (4.786)", "-0.30 | -1.23 | 0.633 | 3.845", "-0.20 | -0.82 | 0.255 | 3.203", "0.00 | 0.00 | 0.000 | 2.183", "0.25 | 1.02 | 0.245 | 1.212", "0.50 | 2.05 | 0.778 | 0.520", "0.75 | 3.07 | 1.401 | 0.123", "1.00 | 4.09 | 2.003 | 0.000", "1.26 | 5.17 | 2.559 | 0.120", "1.59 | 6.53 | (3.177) | 0.567", "1.96 | 8.03 | – | 1.395", "2.33 | 9.53 | – | 2.671"]}, "host_crystal": {"primitive_cell_Å": ["5.1136 0.0000 -0.0068", "0.0000 5.1816 0.0000", "-0.8647 0.0000 5.2237"], "supercell_matrix": [[-1, 2, -1], [1, 2, 1], [2, -1, -1]], "nearest_image_Å": 12.4, "means_over_directions_in_r²SCAN": {"optical_permittivity": 4.55, "static_permittivity": 17.6, "mean_longitudinal_optical_phonon_meV": 83}, "masses_of_one_band_and_valley_in_HSE06": {"electron": {"density_of_states": 1.6, "harmonic_mean": 1.3}, "hole": {"density_of_states": 3.1, "harmonic_mean": 2.7}}}, "notes_on_the_results": {"notes_with_values_in_HSE06_unless_they_name_another_method": ["This S_O–Si_Hf(+2) lies 0.62 eV above the lowest that was found at that charge, which lies on site 2 of O's 2 kinds (3 Hf at a mean 2.08 Å in the crystal). The level between the two charges' lowest states, which needs a change of site, is at 2.75 eV from the valence band's edge.", "S_O–Si_Hf(+2) is never the lowest charge (a negative U), by at least 0.15 eV: +4 and 0 are equal at 2.14 eV from the valence band's edge, though their lowest states and its own aren't all on one kind of site.", "At the other charge's structure S_O–Si_Hf(+2) has a lower electronic state than the one whose values are given: by 0.11 eV in DD-r²SCAN (net spin 0 μB), 0.10 eV in HISS (net spin 0 μB) and 0.05 eV in r²SCAN (net spin 0 μB).", "S_O–Si_Hf(+1) is never the lowest charge (a negative U), by at least 0.76 eV: +4 and 0 are equal at 2.14 eV from the valence band's edge, though their lowest states and its own aren't all on one kind of site."]}, "run_times": ["HSE06 relaxation and search for lower electronic states in our DFT code, 4 runs (144 atoms): 31 to 56 s each on one H100.", "HSE06 in our DFT code: both charges' relaxations, the points of both curves, and the searches for lower electronic states (144 atoms): 249 s on one H100.", "HSE06 relaxation of the perfect supercell, and band edges in the primitive cell, in our DFT code (144 atoms): 19 s on one H200.", "HSE06 electron–phonon couplings with the band edges in our DFT code (144 atoms): 165 s on one H100.", "DD-r²SCAN in our DFT code: both charges' relaxations, the points of both curves, and the searches for lower electronic states (144 atoms): 333 s on one H100.", "DD-r²SCAN relaxation of the perfect supercell, and band edges in the primitive cell, in our DFT code (144 atoms): 17 s on one H200.", "HISS in our DFT code: both charges' relaxations, the points of both curves, and the searches for lower electronic states (144 atoms): 370 s on one H100.", "HISS relaxation of the perfect supercell, and band edges in the primitive cell, in our DFT code (144 atoms): 49 s on one H200.", "r²SCAN in our DFT code: both charges' relaxations, the points of both curves, and the searches for lower electronic states (144 atoms): 1,330 s on 32 vCPUs (Intel Xeon 6975P-C).", "r²SCAN relaxation of the perfect supercell, and band edges in the primitive cell, in our DFT code (144 atoms): 20 s on 32 vCPUs (AMD EPYC)."]}